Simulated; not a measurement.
{"formula": "NiAu3", "space_group": "I4/mmm", "property": "electric field gradients and quadrupole couplings", "method": {"name": "r²SCAN", "program": "our DFT code", "known_error": "These runs use our DFT code's usual PAW data, as the ground state did."}, "notes": ["The gradients are for atoms at rest. Vzz is the tensor's principal value of largest size. A coupling is the size of eQVzz/h, for the isotope's tabulated quadrupole moment Q (Stone, IAEA, INDC(NDS)-0833, 2021). A site's number counts its element's sites in the structure's order.", "Spin–orbit coupling is left out, which can move the gradients at and beside Au. In our tests it moved some heavy elements' by next to nothing, and Bi's in Bi₂Se₃ by over half.", "The gradients are those of the magnetic state, whose order, uneven filling of the orbitals or slight distortion can give a site a gradient or an asymmetry that the structure's symmetry forbids. Where it makes a site's atoms differ, the largest is given. An NQR line leaves out the hyperfine field of that order, which would split it."], "caution": "Some of these results are doubtful; see the notes after them.", "values": {"sites": {"Ni": {"Vzz_1e21_V_per_m2": -3.14, "asymmetry": 0.06, "isotope": "61Ni", "quadrupole_coupling_size_MHz": 12.3, "highest_NQR_line_MHz": 6.16}, "Au1": {"Vzz_1e21_V_per_m2": -2.48, "asymmetry": 0.06, "Vzz_axis": "along c", "isotope": "197Au", "quadrupole_coupling_size_MHz": 32.7, "highest_NQR_line_MHz": 16.4}, "Au2": {"Vzz_1e21_V_per_m2": -0.75, "asymmetry": 0.64, "Vzz_axis": "at right angles to c (towards a neighbouring Au)", "isotope": "197Au", "quadrupole_coupling_size_MHz": 9.92, "highest_NQR_line_MHz": 5.29}}}, "structure": {"cell": {"a": 4.009, "c": 7.885}, "sites": [["Ni", "2a", 0, 0, 0], ["Au", "2b", 0, 0, 0.5], ["Au", "4d", 0, 0.5, 0.25]], "relaxed_in": "r²SCAN", "starting_structure": "a calculated one from the Open Quantum Materials Database"}, "ground_state": {"method": "r²SCAN", "program": "our DFT code", "energy_above_hull_meV_per_atom": 99, "magnetic_order": "antiferromagnetic"}, "notes_on_the_results": {"notes": ["At Au2, a coarser mesh of k-points changes the gradient by 20%.", "By Löwdin's projections in our DFT code, Au1's d orbitals hold 9.75 electrons, and dxy + dx²−y² − (dxz + dyz)/2 − dz² is +0.01, with z along the axis of Vzz; Au2's d orbitals hold 9.74 electrons, and dxy + dx²−y² − (dxz + dyz)/2 − dz² is 0.00, with z along the axis of Vzz. These counts move charge from anions to cations, so they compare only between sites with like neighbours, and to about 0.03 electron. A positive imbalance makes Vzz more positive, but uneven p orbitals, which aren't counted, often outweigh it.", "The gradient at Au1 and Au2 is less sure than the known error says. Those of linear gold(I) were 11 to 38% too small, and those of square-planar gold(III) up to 1.9 mm/s off, most of all where the measured one is near zero.", "The gradient at Ni is less sure than the known error says. In our repeats of gradients over 0.3 × 10²¹ V/m² that passed our other checks, our DFT code's and VASP's sizes differed by over a quarter at 17 of 48 sites of Ni, against 4% of the sites of most other elements.", "At Ni, a coarser mesh of k-points may change the gradient by up to a quarter, or by 0.04 × 10²¹ V/m² where it is small.", "The remaining notes are on the crystal's structure and ground state.", "Another structure of this formula, one from Alexandria in space group P4/mmm, lies 45 meV per atom below the crystal.", "Only some starts reach its moments, and DFT often gives such a metal moments that the real one lacks, so this one's may not be real."]}, "run_times": {"this_property": ["Our DFT code, r²SCAN single point with electric field gradients (8 atoms, 3,564 k-points, spin-polarised): 75 s on 16 vCPUs (Intel Xeon).", "Our DFT code, r²SCAN single point with electric field gradients on a coarser k-mesh as a check, 2 runs (8 atoms, 1,452 k-points, spin-polarised): 62 s to 2.2 min each on 16 vCPUs (Intel Xeon).", "Our DFT code, r²SCAN search for the lowest filling of the orbitals with electric field gradients on a coarser k-mesh as a check (8 atoms, 1,452 k-points, spin-polarised): 71 s on 16 vCPUs (Intel Xeon).", "Our DFT code, r²SCAN single point, 2 runs (8 atoms, 1,728 k-points, spin-polarised): 3.2 to 3.6 min each on 16 vCPUs (Intel Xeon).", "Together these used 3.3 vCPU-hours."]}}